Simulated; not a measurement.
{"series": "The Sb–Zr system: Hall coefficients", "what_changes": "the structure, and the share of Zr where the formulas differ", "about": "These values are gathered from the members' own records, and the series may have further members that aren't given here. A pair of members is compared in the methods that have both. The methods disagree on it if two put it in opposite orders, each by more than any stated margin, and it's otherwise too close to tell if one is within that margin. Signs are counted likewise. A percentage is null where the mean size is within the margin. Agreement between methods doesn't show that they're right.", "quantities": [{"quantity": "the mean weak-field Hall coefficient at 295 K, for equal mean free paths, in 1e-10 m³/C", "methods_and_checks": ["Plane-wave PAW DFT, on perfect crystals at zero pressure, some of which may really be disordered, or stable only at another pressure or temperature. The main method is r²SCAN. Every method takes the main one's 0 K lattice. The transport is semiclassical, and the scattering isn't calculated: all states are assumed to have equal paths. The mean is a third of the Hall tensor's trace, and is negative for electrons. Our Hall coefficients missed their lab check, which was fixed beforehand for equal paths. In 15 nonmagnetic compounds at room temperature, two of them silicides and none an aluminide, the main method's differed from the measured ones by a median 59%, with one sign wrong, and 5 of 14 elements' signs were wrong too. For equal times the compounds' differed by 57%, with no sign wrong. With the phonons' own scattering they differed by 39%, with no sign wrong, in the 14 that gave a value. Most of the measurements are of films or were read off figures, and three doubtful ones were left out. Other studies of three of our worst misses, which we looked for only afterwards, differ from those used by up to tenfold and lie nearer to ours, so these figures may overstate our errors up to twofold."], "members": [{"member": "ZrSb2 (Pnnm)", "note": "The mean Hall coefficient's sign depends on the scattering: r²SCAN's for equal paths is the opposite of that for equal times, and so may be wrong. In r²SCAN its bands' parts of the mean Hall coefficient for equal paths nearly cancel, so unequal scattering could change even its sign. In r²SCAN its ρλ differs 2.4-fold between directions, so a polycrystal's Hall coefficient can lie far from this mean.", "r²SCAN": 1.34, "PBEsol": -2.33, "LAK": -2.7, "HSE06": 9.5, "r²SCAN with spin–orbit coupling": -1.57}, {"member": "ZrSb (P2_13)", "note": "In HSE06 the program warned of a possible lower state, with a gap or unpaired spins, though true metals can get that warning too. None was searched for. The mean Hall coefficient's sign depends on the scattering: r²SCAN's for equal paths is the opposite of that for equal times, and so may be wrong. In r²SCAN its bands' parts of the mean Hall coefficient for equal paths nearly cancel, so unequal scattering could change even its sign.", "r²SCAN": 0.954, "PBEsol": 0.76, "LAK": 0.965, "HSE06": 1.12, "r²SCAN with spin–orbit coupling": 0.789}, {"member": "Zr5Sb4 (P6_3/mcm)", "note": "In HSE06 the program warned of a possible lower state, with a gap or unpaired spins, though true metals can get that warning too. None was searched for. The mean Hall coefficient's sign depends on the scattering: r²SCAN's for equal paths is the opposite of that for equal times, and so may be wrong. In r²SCAN its bands' parts of the mean Hall coefficient for equal paths nearly cancel, so unequal scattering could change even its sign. In r²SCAN its ρλ differs 2.1-fold between directions, so a polycrystal's Hall coefficient can lie far from this mean.", "r²SCAN": 1.36, "PBEsol": 1.59, "LAK": 0.963, "HSE06": 0.414, "r²SCAN with spin–orbit coupling": 0.537}, {"member": "Zr2Sb (I4/mmm)", "note": "In HSE06 the program warned of a possible lower state, with a gap or unpaired spins, though true metals can get that warning too. None was searched for. In r²SCAN its ρλ differs 2.2-fold between directions, so a polycrystal's Hall coefficient can lie far from this mean.", "r²SCAN": 3.02, "PBEsol": 2.64, "LAK": 2.96, "HSE06": 3.58, "r²SCAN with spin–orbit coupling": 3.23}], "agreement": {"margin": 0.05, "all methods": {"on_each_member's_sign": {"agree": 3, "disagree": 1}, "on_each_pair's_order": {"agree": 2, "disagree": 4}}, "PBEsol against r²SCAN": {"on_each_member's_sign": {"agree": 3, "disagree": 1}, "on_each_pair's_order": {"agree": 4, "disagree": 1, "too_close_to_tell": 1}, "mean_difference": -1.0, "mean_absolute_difference_as_percent_of_the_mean_size": 67.0, "mean_absolute_difference_in_changes_between_members_as_percent_of_their_mean_size": 191.2}, "LAK against r²SCAN": {"on_each_member's_sign": {"agree": 3, "disagree": 1}, "on_each_pair's_order": {"agree": 3, "disagree": 1, "too_close_to_tell": 2}, "mean_difference": -1.12, "mean_absolute_difference_as_percent_of_the_mean_size": 67.5, "mean_absolute_difference_in_changes_between_members_as_percent_of_their_mean_size": 200.9}, "HSE06 against r²SCAN": {"on_each_member's_sign": {"agree": 4, "disagree": 0}, "on_each_pair's_order": {"agree": 3, "disagree": 2, "too_close_to_tell": 1}, "mean_difference": 1.99, "mean_absolute_difference_as_percent_of_the_mean_size": 147.3, "mean_absolute_difference_in_changes_between_members_as_percent_of_their_mean_size": 445.7}, "r²SCAN with spin–orbit coupling against r²SCAN": {"on_each_member's_sign": {"agree": 3, "disagree": 1}, "on_each_pair's_order": {"agree": 3, "disagree": 2, "too_close_to_tell": 1}, "mean_difference": -0.922, "mean_absolute_difference_as_percent_of_the_mean_size": 61.6, "mean_absolute_difference_in_changes_between_members_as_percent_of_their_mean_size": 161.1}}}, {"quantity": "the mean weak-field Hall coefficient at 295 K, for equal relaxation times, in 1e-10 m³/C", "methods_and_checks": ["Plane-wave PAW DFT, on perfect crystals at zero pressure, some of which may really be disordered, or stable only at another pressure or temperature. The main method is r²SCAN. Every method takes the main one's 0 K lattice. The transport is semiclassical, and the scattering isn't calculated: all states are assumed to have equal times. The mean is a third of the Hall tensor's trace, and is negative for electrons. Our Hall coefficients missed their lab check, which was fixed beforehand for equal paths. In 15 nonmagnetic compounds at room temperature, two of them silicides and none an aluminide, the main method's differed from the measured ones by a median 59%, with one sign wrong, and 5 of 14 elements' signs were wrong too. For equal times the compounds' differed by 57%, with no sign wrong. With the phonons' own scattering they differed by 39%, with no sign wrong, in the 14 that gave a value. Most of the measurements are of films or were read off figures, and three doubtful ones were left out. Other studies of three of our worst misses, which we looked for only afterwards, differ from those used by up to tenfold and lie nearer to ours, so these figures may overstate our errors up to twofold."], "members": [{"member": "ZrSb2 (Pnnm)", "note": "The mean Hall coefficient's sign depends on the scattering: r²SCAN's for equal paths is the opposite of that for equal times, and so may be wrong. In r²SCAN its bands' parts of the mean Hall coefficient for equal paths nearly cancel, so unequal scattering could change even its sign. In r²SCAN its ρλ differs 2.4-fold between directions, so a polycrystal's Hall coefficient can lie far from this mean.", "r²SCAN": -28.2, "PBEsol": -27.6, "LAK": -27.6, "HSE06": -26.5, "r²SCAN with spin–orbit coupling": -38.0}, {"member": "ZrSb (P2_13)", "note": "In HSE06 the program warned of a possible lower state, with a gap or unpaired spins, though true metals can get that warning too. None was searched for. The mean Hall coefficient's sign depends on the scattering: r²SCAN's for equal paths is the opposite of that for equal times, and so may be wrong. In r²SCAN its bands' parts of the mean Hall coefficient for equal paths nearly cancel, so unequal scattering could change even its sign.", "r²SCAN": -0.478, "PBEsol": -0.568, "LAK": -0.561, "HSE06": -0.361, "r²SCAN with spin–orbit coupling": -0.985}, {"member": "Zr5Sb4 (P6_3/mcm)", "note": "In HSE06 the program warned of a possible lower state, with a gap or unpaired spins, though true metals can get that warning too. None was searched for. The mean Hall coefficient's sign depends on the scattering: r²SCAN's for equal paths is the opposite of that for equal times, and so may be wrong. In r²SCAN its bands' parts of the mean Hall coefficient for equal paths nearly cancel, so unequal scattering could change even its sign. In r²SCAN its ρλ differs 2.1-fold between directions, so a polycrystal's Hall coefficient can lie far from this mean.", "r²SCAN": -3.47, "PBEsol": -4.32, "LAK": -4.17, "HSE06": -3.76, "r²SCAN with spin–orbit coupling": -4.21}, {"member": "Zr2Sb (I4/mmm)", "note": "In HSE06 the program warned of a possible lower state, with a gap or unpaired spins, though true metals can get that warning too. None was searched for. In r²SCAN its ρλ differs 2.2-fold between directions, so a polycrystal's Hall coefficient can lie far from this mean.", "r²SCAN": 5.8, "PBEsol": 5.24, "LAK": 6.02, "HSE06": 6.66, "r²SCAN with spin–orbit coupling": 5.85}], "agreement": {"margin": 0.05, "all methods": {"on_each_member's_sign": {"agree": 4, "disagree": 0}, "on_each_pair's_order": {"agree": 6, "disagree": 0}}, "PBEsol against r²SCAN": {"on_each_member's_sign": {"agree": 4, "disagree": 0}, "on_each_pair's_order": {"agree": 6, "disagree": 0}, "mean_difference": -0.225, "mean_absolute_difference_as_percent_of_the_mean_size": 5.5, "mean_absolute_difference_in_changes_between_members_as_percent_of_their_mean_size": 4.6}, "LAK against r²SCAN": {"on_each_member's_sign": {"agree": 4, "disagree": 0}, "on_each_pair's_order": {"agree": 6, "disagree": 0}, "mean_difference": 0.00925, "mean_absolute_difference_as_percent_of_the_mean_size": 4.2, "mean_absolute_difference_in_changes_between_members_as_percent_of_their_mean_size": 4.0}, "HSE06 against r²SCAN": {"on_each_member's_sign": {"agree": 4, "disagree": 0}, "on_each_pair's_order": {"agree": 6, "disagree": 0}, "mean_difference": 0.597, "mean_absolute_difference_as_percent_of_the_mean_size": 7.8, "mean_absolute_difference_in_changes_between_members_as_percent_of_their_mean_size": 6.4}, "r²SCAN with spin–orbit coupling against r²SCAN": {"on_each_member's_sign": {"agree": 4, "disagree": 0}, "on_each_pair's_order": {"agree": 6, "disagree": 0}, "mean_difference": -2.75, "mean_absolute_difference_as_percent_of_the_mean_size": 29.2, "mean_absolute_difference_in_changes_between_members_as_percent_of_their_mean_size": 28.4}}}, {"quantity": "the transverse magnetoresistance at 295 K, in 10 T and for a path of 10 nm, in %", "methods_and_checks": ["Plane-wave PAW DFT, on perfect crystals at zero pressure, some of which may really be disordered, or stable only at another pressure or temperature. The main method is r²SCAN. Every method takes the main one's 0 K lattice. The transport is semiclassical, and the scattering isn't calculated: all states are assumed to have equal paths. It's a mean over three axes at right angles, and has no lab check."], "members": [{"member": "ZrSb2 (Pnnm)", "r²SCAN": 3.3, "PBEsol": 3.3, "LAK": 3.0, "HSE06": 3.5, "r²SCAN with spin–orbit coupling": 3.3}, {"member": "ZrSb (P2_13)", "note": "In HSE06 the program warned of a possible lower state, with a gap or unpaired spins, though true metals can get that warning too. None was searched for.", "r²SCAN": 0.73, "PBEsol": 0.7, "LAK": 0.75, "HSE06": 0.76, "r²SCAN with spin–orbit coupling": 1.7}, {"member": "Zr5Sb4 (P6_3/mcm)", "note": "In HSE06 the program warned of a possible lower state, with a gap or unpaired spins, though true metals can get that warning too. None was searched for.", "r²SCAN": 4.1, "PBEsol": 4.4, "LAK": 4.2, "HSE06": 4.0, "r²SCAN with spin–orbit coupling": 3.6}, {"member": "Zr2Sb (I4/mmm)", "note": "In HSE06 the program warned of a possible lower state, with a gap or unpaired spins, though true metals can get that warning too. None was searched for.", "r²SCAN": 2.3, "PBEsol": 2.4, "LAK": 2.2, "HSE06": 2.3, "r²SCAN with spin–orbit coupling": 2.1}], "agreement": {"margin": 0.01, "all methods": {"on_each_member's_sign": {"agree": 4, "disagree": 0}, "on_each_pair's_order": {"agree": 6, "disagree": 0}}, "PBEsol against r²SCAN": {"on_each_member's_sign": {"agree": 4, "disagree": 0}, "on_each_pair's_order": {"agree": 6, "disagree": 0}, "mean_difference": 0.0925, "mean_absolute_difference_as_percent_of_the_mean_size": 4.1, "mean_absolute_difference_in_changes_between_members_as_percent_of_their_mean_size": 9.8}, "LAK against r²SCAN": {"on_each_member's_sign": {"agree": 4, "disagree": 0}, "on_each_pair's_order": {"agree": 6, "disagree": 0}, "mean_difference": -0.07, "mean_absolute_difference_as_percent_of_the_mean_size": 5.0, "mean_absolute_difference_in_changes_between_members_as_percent_of_their_mean_size": 11.9}, "HSE06 against r²SCAN": {"on_each_member's_sign": {"agree": 4, "disagree": 0}, "on_each_pair's_order": {"agree": 6, "disagree": 0}, "mean_difference": 0.0325, "mean_absolute_difference_as_percent_of_the_mean_size": 3.2, "mean_absolute_difference_in_changes_between_members_as_percent_of_their_mean_size": 8.4}, "r²SCAN with spin–orbit coupling against r²SCAN": {"on_each_member's_sign": {"agree": 4, "disagree": 0}, "on_each_pair's_order": {"agree": 6, "disagree": 0}, "mean_difference": 0.0675, "mean_absolute_difference_as_percent_of_the_mean_size": 16.0, "mean_absolute_difference_in_changes_between_members_as_percent_of_their_mean_size": 41.5}}}]}